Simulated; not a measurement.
{"formula": "Pt12Si5", "space_group": "I4/m", "property": "optical response and colour of a metal", "method": {"name": "r²SCAN", "program": "dft", "known_error": "In our tests on 21 metals, its reflectance near 633 nm missed the measured one by 4 percentage points in the median, but by 19 to 28 in copper, TiN and AuAl₂, and in an earlier test by 38 in VN."}, "notes": ["The spectrum is that of independent particles, without local fields or spin–orbit coupling. The free electrons' damping isn't calculated, but taken as 0.1 eV. The transitions between bands are smeared by 0.1 eV, and their lifetimes, which would smooth peaks and dips, are left out.", "A reflectance is a flat surface's at normal incidence, and the colour is that of its mirror reflection in daylight. They and ε are means over polarisations. The film is free-standing and has that mean ε, and the sunlight is AM1.5G. The sphere is far smaller than the wavelength, and a value for a range is a mean over photon energy.", "The lowest plasmon is taken as the first energy at which ε₁ rises through zero with an ε₂ under 2, or under 5 if that zero is sharp. The strongest peak of energy loss can lie far higher. Over 8 eV ε₁ often grazes zero, so the plasmon can be many eV wide, and another zero could have counted. Its energy hasn't been tested against measurement.", "The remaining notes are on the crystal's structure and ground state.", "A real form can lie above another if it is made at high pressure or temperature. DFT can also misrank two forms, as r²SCAN puts rutile above anatase, and hcp Co above bcc."], "caution": "The crystal's structure or ground state is in some doubt; see the notes after the results.", "structure": {"cell": {"a": 9.53, "c": 5.527}, "sites": [["Pt", "8h", 0.0552, 0.3674, 0], ["Pt", "16i", 0.1217, 0.8255, 0.2499], ["Si", "2a", 0, 0, 0], ["Si", "8h", 0.1967, 0.5768, 0]], "relaxed_in": "r²SCAN", "starting_structure": "a calculated one from the Materials Project"}, "values": {"unscreened_plasma_energy_of_free_electrons_eV": 3.26, "least_unscreened_plasma_energy_over_polarisations_eV": 2.94, "polarisation_of_plasmon_and_onset": "across c", "lowest_plasmon_eV": 18.23, "interband_onset_eV": null, "reflectance_percent": {"450 nm": 47, "550 nm": 53, "633 nm": 56, "650 nm": 56}, "permittivity_at_633_nm": {"ε1": -0.14, "ε2": 23}, "interband_ε2": {"0.5 eV": 63, "0.75 eV": 34, "1 eV": 28, "1.25 eV": 28, "1.5 eV": 32, "2 eV": 22, "3 eV": 13, "5 eV": 8.4}, "plasmonic_quality_−ε1/ε2_at_633_nm": 0.01, "colour_CIELAB": {"L*": 78, "a*": 0, "b*": 6, "C*": 6}, "sunlight_absorbed_by_an_opaque_piece_percent": 44, "daylight_through_a_10_nm_film_percent": 23, "width_of_hyperbolic_range_eV": 0.0, "absorption_of_a_small_sphere_in_water_um2_per_um3": {"400 to 700 nm": 15, "700 to 1350 nm": 4.5}, "mean_interband_ε2_from_800_to_2500_nm": 34}, "ground_state": {"method": "r²SCAN", "program": "dft", "energy_above_hull_meV_per_atom": 122, "magnetic_order": "none"}, "notes_on_the_results": {"notes": ["The DFT code found the electrons' ground state again for the spectrum, with its own PAW datasets, at the structure that an earlier build had relaxed. The spectrum's ε₁ includes, at each photon energy, the part from the empty bands above those that are summed, and from the atoms' cores where their datasets allow that.", "The free electrons' plasma energy is 3.26 eV (3.4 across c and 2.9 along c). The plasmon is given for light polarised across c, where the crystal conducts best. That polarisation's ε₁ first rises through zero at 0.97 eV, but with an ε₂ of 29 that is too damped to count as a plasmon. The lowest zero that is sharp, or has little loss, is the plasmon at 18.23 eV.", "For light polarised across c, the ε₂ of the transitions between bands is already over 1 at 0.3 eV, the lowest energy that is looked at, so no onset is given. A clear window, in which it stays under 1 just above the plasmon, is looked for only where the plasmon lies under 5 eV.", "At 633 nm, by axis, ε is −0.50 + 22i across c and 0.57 + 24i along c.", "The absorption of a small sphere of it in water has no strong, clear peak between 0.5 and 5 eV, but rises to 49 μm² per μm³ by 5 eV. The sphere's plasmon needs ε₁ near −3.5 and a small ε₂.", "From 2.10 eV to 2.93 eV, ε₁ is negative for one polarisation and positive for another, and that is the widest of several such stretches. But to count as hyperbolic it has to be larger in size than ε₂ in both, and no such range is 0.05 eV wide. Within that stretch it comes nearest at 2.60 eV, where ε is −1.5 + 15i across c and 1.6 + 15i along c.", "ε₁ only grazes zero at the plasmon of 18.23 eV, so a small change in ε₁ would remove that crossing. At energies just above the plasmon it stays under 0.01, and it turns negative again at 18.34 eV. Its widest positive stretch after that is from 23.04 eV to the spectrum's end, at 24.00 eV.", "The remaining notes are on the crystal's structure and ground state.", "Another structure of this formula, one from the Materials Project in space group P4/n, lies 30 meV per atom below the crystal."]}, "run_times": {"this_property": ["r²SCAN single point with independent-particle optics (17 atoms, 256 k-points, 139 empty bands, k·p interpolation between 128 of the k-points): 2.3 min on 16 vCPUs (Intel Xeon)."]}}